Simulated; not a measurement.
{"formula": "BaGa3Cr9O19", "space_group": "P6_3mc", "property": "magnetic ground state among collinear orders", "method": {"name": "r²SCAN+U (U = 1 eV on Cr)", "program": "dft", "known_error": "On oxides and halides with a U in our tests, it told rightly whether a magnet has a net moment or is an antiferromagnet in 158 of 184, missed measured ordered moments by 0.3 μB on average, and gave an order to 10 of 11 that really have none. Its competing phases and elements may have used any of our builds. Put on one zero, their energies agreed within 0.13 meV per atom in nine of ten, but about one magnetic run in fifty ended in another state."}, "notes": ["The moments are spins alone, and a site's is that within a sphere whose radius is about 0.4 of its atom's shortest bond.", "A label such as Cr1 counts that element's sites, in the structure's order.", "In our tests on oxides, the gap in r²SCAN with a U missed measured ones by 0.5 eV on average, and was about as often too wide as too narrow."], "caution": "Some of these results are doubtful; see the notes after them.", "values": {"magnetic_order": "antiferromagnetic", "kind_of_order_is_decided_in_this_method": true, "net_moment_μB_per_formula_unit": 0.0, "site_moments_μB": {"Cr1": [2.42, -2.42], "Cr2": [2.42, -2.42], "Cr3": [2.41, -2.41], "Cr4": [2.35, -2.35], "Cr5": [2.34, -2.34]}, "list_of_orders": [{"order": "the ground state's order (spins opposed in all of the Cr2–Cr3 pairs at 2.72 Å, 2/3 of the Cr1–Cr4 pairs at 2.97 Å, 1/3 of the Cr3–Cr5 pairs at 3.49 Å and 1/3 of the Cr4–Cr4 pairs at 5.04 Å)", "energy_meV_per_magnetic_atom": -25}, {"order": "spins opposed in all of the Cr2–Cr3 pairs at 2.72 Å, 2/3 of the Cr1–Cr4 pairs at 2.97 Å, 2/3 of the Cr3–Cr5 pairs at 3.49 Å and 1/3 of the Cr4–Cr4 pairs at 5.04 Å", "energy_meV_per_magnetic_atom": -24}, {"order": "spins opposed in all of the Cr2–Cr3 pairs at 2.72 Å, 2/3 of the Cr1–Cr4 pairs at 2.97 Å, 2/3 of the Cr3–Cr5 pairs at 3.49 Å and 2/3 of the Cr4–Cr4 pairs at 5.04 Å", "energy_meV_per_magnetic_atom": -24}, {"order": "parallel spins", "energy_meV_per_magnetic_atom": 0}]}, "structure": {"cell": {"a": 5.815, "c": 22.897}, "sites": [["Ba", "2b", "1/3", "2/3", 0.0006], ["Ga", "2a", 0, 0, 0.0114], ["Ga", "2b", "1/3", "2/3", 0.2803], ["Ga", "2b", "1/3", "2/3", 0.7249], ["Cr", "2a", 0, 0, 0.2522], ["Cr", "2b", "1/3", "2/3", 0.444], ["Cr", "2b", "1/3", "2/3", 0.5609], ["Cr", "6c", 0.1675, 0.8325, 0.8588], ["Cr", "6c", 0.1687, 0.8313, 0.146], ["O", "2a", 0, 0, 0.101], ["O", "2a", 0, 0, 0.4014], ["O", "2b", "1/3", "2/3", 0.1976], ["O", "2b", "1/3", "2/3", 0.8068], ["O", "6c", 0.1569, 0.8431, 0.7], ["O", "6c", 0.1569, 0.8431, 0.304], ["O", "6c", 0.1816, 0.8184, 0.5033], ["O", "6c", 0.4957, 0.5043, 0.1035], ["O", "6c", 0.4968, 0.5032, 0.9012]], "relaxed_in": "r²SCAN+U (U = 1 eV on Cr)", "starting_structure": "a guess, made by putting other elements into another crystal's structure, and relaxing or resizing it with learned potentials"}, "ground_state": {"method": "r²SCAN+U", "program": "dft", "energy_above_hull_meV_per_atom": 0}, "notes_on_the_results": {"notes": ["By their coarse meshes of k-points, the list's energies can be several meV off.", "Spins are opposed in all of the Cr2–Cr3 pairs at 2.68 Å and in 2/3 of the Cr5–Cr5 pairs at 2.87 Å.", "This is the lowest state found from 86 collinear starts. The list's distances and energies, per Cr, are from rougher runs with fewer k-points, on the structure relaxed from parallel spins. With the two compared states relaxed and with the full k-points, this state lies 29 meV per Cr below parallel spins. The list leaves out further states, from −22 up.", "In its magnetic order, a distortion strains the crystal by up to 0.2% and shifts atoms by up to 0.02 Å, which is averaged out in the structure that is given."]}}